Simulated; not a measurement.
{"formula": "Rb2InTiI6", "space_group": "P-1", "property": "magnetic ordering temperature, exchange couplings and magnons", "method": {"name": "r²SCAN+U+rVV10 (U = 1.4 eV on Ti) fit to collinear orders' energies, with a classical Monte Carlo", "program": "The DFT code and UppASD 6.0.2", "known_error": "On oxides and fluorides with a U it was mostly too low, and came within a quarter of the measured ordering temperature for 7 of 9 in our first test but only 1 of 11 in a second, where it gave 0.1 to 2 times the measured one, and it was far too high for a ferromagnetic iodide."}, "notes": ["The couplings are from the energies of collinear orders, with the relaxed crystal held. 15 runs were made, in cells of up to 40 atoms. The k-meshes have 6 to 12 points.", "The Curie–Weiss temperature is much rougher than an ordering temperature, and can have the wrong sign where couplings compete.", "With the same couplings, quantum spins S would have mean-field and Curie–Weiss temperatures (S + 1)/S times as large as these classical ones.", "With a U the couplings and magnons may still be too strong. Classical spins order too low, which can hide that in the temperature.", "The values leave out spin–orbit coupling.", "The remaining notes are on the crystal's structure and ground state.", "In our tests on five chlorides and bromides, the gap in r²SCAN with a U was up to 1.5 eV too narrow.", "r²SCAN+U+rVV10 can choose the wrong magnetic order, or give one to a crystal that really has none.", "A U can give moments to a compound with one d electron that really has none, as it does the metal SrVO₃, and VO₂, whose ions really pair.", "With a U, an order of the d orbitals can distort a crystal far more than it really does."], "caution": "Some of these results are doubtful; see the notes after them.", "structure": {"cell": {"a": 7.994, "b": 8.255, "c": 8.532, "alpha": 62.31, "beta": 62.85, "gamma": 63.31}, "sites": [["Rb", "2i", 0.2562, 0.2265, 0.2668], ["In", "1a", 0, 0, 0], ["Ti", "1h", 0.5, 0.5, 0.5], ["I", "2i", 0.1798, 0.3531, 0.6746], ["I", "2i", 0.2727, 0.7856, 0.6807], ["I", "2i", 0.3584, 0.7556, 0.1902]], "relaxed_in": "r²SCAN+U+rVV10 (U = 1.4 eV on Ti)", "starting_structure": "a calculated one from the Alexandria database"}, "values": {"neel_temperature_K": null}, "ground_state": {"method": "r²SCAN+U+rVV10", "program": "dft", "energy_above_hull_meV_per_atom": 43, "magnetic_order": "antiferromagnetic"}, "notes_on_the_results": {"notes": ["The fit is too poor for any of the figures below to be given as a value. Such a misfit comes from couplings of more than two spins, from orbitals that are filled differently in different orders, or from longer couplings than could be fitted.", "They are fitted to E = −Σ J e·e over pairs of unit vectors, so a positive J favours parallel spins. There are 6 couplings, out to 8.7 Å, which take in those of longer bonds. Of the couplings, 5 are too small to tell from none, and taken as none. The fit misses the energies by 0.71 meV per spin, where those energies span 3.0 meV per spin. The spins are Ti 1.0 μB, by the orders' net moments.", "The chief couplings in meV, each with the first atom's number of such neighbours: Ti–Ti −0.67 (2 at 8.53 Å).", "All of one atom's couplings add up to: Ti −1.33 meV.", "Cooled in UppASD, the model ends in a spiral or canted state, 1.3 meV per spin below this order. In that state the Ti–Ti pairs at 8.53 Å that are parallel in this order have a mean cosine of −1.00. The gain is under twice what the fit misses its own energies by, so it doesn't show which state is really lower.", "In a classical Monte Carlo (UppASD) it is disordered even at a twenty-fifth of the 5.2 K of mean field, so no ordering temperature or magnons are given. Its couplings of over a twentieth of the strongest join the spins only into chains. The Curie–Weiss temperature is −5.2 K for these classical spins.", "The remaining notes are on the crystal's structure and ground state.", "The crystal's relaxation began in space group R-3 with 10 atoms in the primitive cell, and didn't keep that symmetry."]}, "run_times": {"this_property": ["r²SCAN+U+rVV10 single point, 15 runs (spin-polarised): from 35 s (20 atoms, 12 k-points) to 84 s (40 atoms, 8 k-points) on 16 vCPUs (Intel Xeon), summing to 15 min.", "UppASD, classical Heisenberg Monte Carlo temperature scan with the model's ground state (2 spins and 2 couplings per cell, supercells of some thousands of spins): 14 s on 16 vCPUs (AMD EPYC).", "Together these used 4.0 vCPU-hours."]}}